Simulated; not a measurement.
{"formula": "Ti8C2N3", "space_group": "C2/m", "property": "relaxed structure and formation energy", "method": {"name": "r²SCAN", "program": "dft", "known_error": "On compounds other than oxides and halides in our tests, it missed measured formation enthalpies by 0.06 eV per atom and volumes by 1.6% on average. Its competing phases and elements may have used any of our builds. Put on one zero, their energies agreed within 0.13 meV per atom in nine of ten, but about one magnetic run in fifty ended in another state."}, "notes": ["A learned potential took the relaxation's first steps, and DFT finished it. No distortion of lower symmetry was looked for, except any that an order of spins or orbitals brings, so the crystal may be unstable against one.", "The hull is built from a list of measured and predicted phases of these elements, in the same method. Most of those were relaxed by a learned potential and then loosely by DFT, which in a few left the potential's cell as it was.", "In our tests the cohesive energies of 22 transition metals missed by 0.4 eV per atom on average, and a compound carries its elements' errors in proportion.", "The states at the Fermi level are averaged over about 0.1 eV.", "A label such as Ti1 counts that element's sites, in the structure's order.", "The formation energy is relative to ω-Ti (lower in r²SCAN than its usual form), graphite and N₂ molecules.", "Our list of phases has no other structure of this formula, so none was compared."], "values": {"formation_energy_eV_per_atom": -1.324, "energy_above_hull_meV_per_atom": 30, "cohesive_energy_eV_per_atom": 6.48, "band_gap_eV": 0.0, "states_at_fermi_level_per_eV_per_atom": 0.51, "unenhanced_sommerfeld_coefficient_mJ_per_K2_per_mol_of_atoms": 1.2, "density_g_per_cm3": 4.84, "volume_Å3_per_atom": 11.85, "magnetic_order": "none", "dimensions_of_bonding": 3, "is_polar": false, "nearest_neighbours_Å": {"Ti–N": 2.07, "Ti–C": 2.09}, "neighbours": {"Ti1": "3 N (2 at 2.08 and 1 at 2.10 Å), 1 C at 2.13 Å and 12 Ti at 2.87 to 3.12 Å", "Ti2": "2 N at 2.07 Å, 1 C at 2.09 Å and 12 Ti at 2.84 to 3.16 Å", "Ti3": "2 N at 2.08 and 2.11 Å, 2 C at 2.10 and 2.12 Å and 12 Ti at 2.89 to 3.16 Å", "C": "6 Ti at 2.09 to 2.13 Å", "N1": "6 Ti (2 at 2.10 and 4 at 2.11 Å)", "N2": "6 Ti (2 at 2.07 and 4 at 2.08 Å)"}, "lowest_mixture_of_other_formulas": [{"formula": "Ti3CN", "space_group": "C2/m", "share_of_atoms": 0.769, "formation_energy_eV_per_atom": -1.323, "structure_is_from": "our own calculations"}, {"formula": "Ti2N", "space_group": "P4_2/mnm", "share_of_atoms": 0.231, "formation_energy_eV_per_atom": -1.458, "structure_is_from": "the Materials Project"}], "energy_above_that_mixture_meV_per_atom": 30}, "structure": {"cell": {"a": 10.48, "b": 6.043, "c": 5.175, "beta": 109.97}, "sites": [["Ti", "4i", 0.1184, 0, 0.7433], ["Ti", "4i", 0.3772, 0, 0.2716], ["Ti", "8j", 0.1244, 0.2408, 0.2608], ["C", "4i", 0.252, 0, 0.5119], ["N", "2a", 0, 0, 0], ["N", "4h", 0, 0.2501, 0.5]], "relaxed_in": "r²SCAN", "before_relaxation": {"source": "a calculated one from the Alexandria database", "space_group": "C2/m", "cell": {"a": 10.518, "b": 6.072, "c": 5.189, "beta": 109.89}, "sites": [["Ti", "4i", 0.1178, 0, 0.7424], ["Ti", "4i", 0.3771, 0, 0.2714], ["Ti", "8j", 0.1247, 0.2406, 0.2609], ["C", "4i", 0.2522, 0, 0.5125], ["N", "2a", 0, 0, 0], ["N", "4h", 0, 0.2506, 0.5]]}}, "notes_on_the_results": {"notes": ["Through its 1 C and 3 N, Ti1 shares edges with 5 Ti, and corners with 10 Ti (Ti–N/C–Ti 92 to 180°). Through its 1 C and 2 N, Ti2 shares edges with 3 Ti, and corners with 9 Ti (Ti–C/N–Ti 92 to 178°). Through its 2 C and 2 N, Ti3 shares edges with 5 Ti, and corners with 10 Ti (Ti–C/N–Ti 92 to 180°).", "The relaxed crystal is itself among the listed phases, one from Alexandria.", "No lower state came from starting with parallel or opposed spins."]}, "run_times": {"relaxation_and_ground_state": ["The learned potential PET-MAD, first guess at the structure, which DFT may not use (13 atoms): 12 s on 4 vCPUs (AMD EPYC).", "r²SCAN single point, 3 runs (spin-polarised): from 5 s (13 atoms, 72 k-points) to 81 s (26 atoms, 108 k-points, light settings) on 16 vCPUs, summing to 2.7 min.", "r²SCAN single point, 8 runs: from 10 s (13 atoms, 216 k-points, light settings) to 1.8 min (26 atoms, 108 k-points, spin-polarised, light settings) on 4 vCPUs, summing to 5.7 min.", "r²SCAN relaxation (13 atoms, 216 k-points, 6 steps): 62 s on 4 vCPUs (Intel Xeon Platinum 8259CL).", "r²SCAN single point with band energies (13 atoms, 320 k-points, bands at 397 k-points): 11 s on 16 vCPUs (AMD EPYC).", "Together these used 74 vCPU-minutes."]}}